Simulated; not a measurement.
{"formula": "BaMgGaGe2", "space_group": "I-4m2", "property": "plasma frequency and Fermi velocity", "method": {"name": "r²SCAN", "program": "The DFT code and BoltzTraP2 26.3.1", "known_error": "In our tests on 28 metals, its plasma frequencies missed the measured ones by 13% in the median and were mostly too high, most of all in the magnets Fe and FeSn, at 1.7 and 2.6 times the measured."}, "notes": ["BoltzTraP2 interpolated the bands from 380 irreducible k-points. The sums over the Fermi surface are at 300 K, without spin–orbit coupling. The plasma frequency is Drude's, unscreened. All electrons are taken to have one mean free path λ, which isn't calculated. Correlations that make electrons heavier are left out."], "structure": {"cell": {"a": 4.444, "c": 12.111}, "sites": [["Ba", "2a", 0, 0, 0], ["Mg", "2c", 0, 0.5, 0.25], ["Ga", "2d", 0, 0.5, 0.75], ["Ge", "4e", 0, 0, 0.3797]], "relaxed_in": "r²SCAN", "starting_structure": "a calculated one from the Alexandria database"}, "values": {"plasma_frequency_eV": 3.99, "rms_fermi_velocity_1e5_m_per_s": 6.13, "resistivity_times_mean_free_path_1e-16_ohm_m2": 20.8, "lowest_plasma_frequency_eV": 3.0, "highest_plasma_frequency_eV": 5.46, "resistivity_times_mean_free_path_along_best_axis_1e-16_ohm_m2": 11.9, "resistivity_times_mean_free_path_along_worst_axis_1e-16_ohm_m2": 33.1}, "ground_state": {"method": "r²SCAN", "program": "dft", "energy_above_hull_meV_per_atom": 50, "magnetic_order": "none"}, "notes_on_the_results": {"notes": ["The plasma frequency is 3.00 eV in the ab plane and 5.46 along c, with a root mean square of 3.99. On their own k-mesh, these sums have 0.39 states per eV and atom at the Fermi level.", "The resistivity times λ is 33.1 × 10⁻¹⁶ Ω m² in the ab plane and 11.9 along c, with a harmonic mean of 20.8."]}, "run_times": {"this_property": ["r²SCAN single point with band energies, 4 runs (5 atoms, 400 k-points): from 17 s (bands at 87 k-points) to 29 s (bands at 320 k-points) on 4 vCPUs (AMD EPYC), summing to 98 s.", "r²SCAN single point with band energies (5 atoms, 400 k-points, bands at 380 k-points): 9 s on 16 vCPUs (AMD EPYC).", "BoltzTraP2, band interpolation and Boltzmann transport, 3 runs (5 atoms, 5 bands): from 7 s (87 irreducible k-points) to 9 s (380 irreducible k-points) on 4 vCPUs (AMD EPYC), summing to 23 s.", "Together these used 10 vCPU-minutes."]}}